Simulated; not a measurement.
{"formula": "InPO4", "space_group": "Cmcm", "property": "point defect", "of": {"defect": "interstitial Li"}, "method": {"name": "r²SCAN supercell at one k-point, searched from several starting structures in PBEsol, corrected for its size, and set against HSE06's band edges", "program": "VASP 6.6.1, with our DFT code for the band edges and the permittivity, and pydefect 0.10.1 for the correction", "known_error": "This sort of defect wasn't checked systematically, but donors' levels deeper than 0.1 eV were 0.4 eV from measured ones on average, and anion vacancies' 0.6 eV; formation energies were 0.5 eV off for Schottky and Frenkel pairs, nearly all in halides, and a like calculation of neutral oxygen vacancies was 0.8 eV off."}, "notes": ["Charges from +1 to −1 were calculated, in a supercell of 96 atoms whose images lie 10.7 Å apart. There, at one mean-value k-point, away from Γ, VASP relaxed six defect structures with PBEsol, and then, with r²SCAN, the best at each charge that the defect held. A relaxation stops, often at its first step in the second functional, once it is predicted to gain under 4 meV more in the first or 8 meV in the second, and that gain is counted. One that runs out of steps may have up to 50 meV left. The size correction (after Kumagai and Oba) uses a static permittivity of 6.1 to 11.8 by axis.", "Only its likeliest places were calculated, so a lower one may have been missed. Only the nearest neighbours are listed, so longer bonds may be left out. HSE06 often makes so wide a gap too narrow, by a few tenths of an eV or, in the widest, by over 2 eV, so levels may lie further from one edge or both than is given, and one just inside the true gap may be missed. The edges' error also passes into the formation energies of charged states, and of those with a shallow or localised carrier.", "The remaining notes are on the crystal's structure and ground state.", "The gap in r²SCAN is typically 20 to 30% too narrow, by our tests."], "caution": "Some of these results are doubtful; see the notes after them.", "values": {"host_band_gap_eV": 4.46, "stable_charges": [1, 0], "further_charges_may_be_stable": true, "transition_levels": [{"charges": "+1/0", "above_valence_band_eV": null, "below_conduction_band_eV": null}], "formation_energy_with_fermi_level_at_valence_band_top_eV": {"+1": -2.93, "0": null}, "formation_energy_with_fermi_level_in_mid_gap_eV": -0.7, "growth_for_these_energies": {"favours_the_defect": "most", "chemical_potentials_from_elements_at_0_K_eV": {"Li": -2.44}, "in_equilibrium_with": ["solid In₃(PO₄)₂ from the Materials Project", "solid Li₃PO₄ from the Materials Project"]}, "unpaired_electrons": {"+1": 0, "0": 1}}, "structure": {"cell": {"a": 5.334, "b": 8.029, "c": 6.813}, "sites": [["In", "4a", 0, 0, 0], ["P", "4c", 0, 0.3528, 0.25], ["O", "8f", 0, 0.2537, 0.0609], ["O", "8g", 0.239, 0.4666, 0.25]], "relaxed_in": "r²SCAN", "starting_structure": "a measured one from the Crystallography Open Database"}, "ground_state": {"method": "r²SCAN", "program": "our DFT code", "energy_above_hull_meV_per_atom": 0, "magnetic_order": "none"}, "notes_on_the_results": {"notes": ["Aligned by the mean electrostatic potential, HSE06's valence-band top lies 0.84 eV below r²SCAN's, and its conduction-band bottom 0.30 eV above r²SCAN's, whose gap is 3.32 eV with the supercell's settings. Unless it is said below, a deep level stays put while those edges move, so its depth changes by that edge's shift.", "It isn't known whether the defect can turn negative.", "At a charge of +1, it has 4 O at 2.06 to 2.10 Å. At a charge of 0 the defect has the localised electron. 52% of its orbital is on one In, with 13% in all on two O nearby. The In's 6 bonds to O, of 2.06 to 2.25 Å, lengthen by between 0.13 and 0.24 Å.", "From its element at 0 K, whatever else that would form, it costs 2.44 eV less.", "The following capture's numbers are only for information, and aren't settled, since the energy of one of its two charges isn't. At a charge of 0 the defect can capture a hole from the valence-band top, which frees 4.25 eV. The atoms then move, by 2.8 amu^½ Å in mass-weighted distance, and give 1.49 eV to phonons, so the emission peaks at 2.75 eV. Of that relaxation, 0.37 eV is the correction for the cell's size, mostly for the ions' polarisation beyond it. The motion and its forces are only those within the cell. By the forces that set off that motion, the phonons' mean energy is 69 meV, and so the Huang–Rhys factor is 22. That makes the band 0.76 eV wide at half its height in the cold, and 0.81 eV at 300 K. The two states' parabolas cross 1.3 eV up, which is the classical barrier to capture without light. Any error in HSE06's gap passes into these energies.", "At a charge of 0 the electron is loosely trapped. In our tests such ones came out up to 1.1 eV deeper than in HSE06, so that charge's energy and levels aren't settled.", "These numbers aren't settled, and are only for information. With the Fermi level at the valence-band top, the formation energy came out at 1.31 eV at a charge of 0. A localised carrier's energy is from an orbital of the distorted cell without it, and moves with its band edge from r²SCAN to HSE06. Counted from the valence-band top, the runs put the level (+1/0) at 4.25 eV.", "O₂ is taken as no richer than at 1000 K and 1 bar, and all else is at 0 K. With the Fermi level less than 2.93 eV above the valence-band top its energy is below zero, so it would form until it had pushed the Fermi level back."]}, "run_times": {"this_property": ["Our DFT code, r²SCAN single point (12 atoms, 60 k-points): 4 s on 4 vCPUs (AMD EPYC).", "Our DFT code, HSE06 single point with band energies (12 atoms, 48 k-points, bands at 1 k-point): 19 s on 16 vCPUs (AMD EPYC).", "Our DFT code, r²SCAN single point with band energies (12 atoms, 180 k-points, bands at 4 k-points): 6 s on 4 vCPUs (AMD EPYC).", "Our DFT code, r²SCAN DFPT Γ-point phonons, permittivity and Born charges with their ground state (12 atoms, 60 k-points, further k-points of its own for the field's response): 15 s on 16 vCPUs (AMD EPYC).", "pydefect, finite-size charge corrections, 14 runs: 2 to 5 s each on 4 vCPUs (AMD EPYC), summing to 48 s.", "Its runs, timed or not, include those on the perfect crystal, and any on an element, but not those behind its hull of competing phases."]}}